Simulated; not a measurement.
{"formula": "YTiFe4", "space_group": "F-43m", "property": "relaxed structure and formation energy", "method": {"name": "r²SCAN", "program": "dft", "known_error": "On magnetic metals in our tests, it missed measured formation enthalpies by 0.08 eV per atom and volumes by 2% on average. Its competing phases and elements may have used any of our builds. Put on one zero, their energies agreed within 0.13 meV per atom in nine of ten, but about one magnetic run in fifty ended in another state."}, "notes": ["A learned potential took the relaxation's first steps, and DFT finished it. No distortion of lower symmetry was looked for, except any that an order of spins or orbitals brings, so the crystal may be unstable against one.", "The hull is built from a list of measured and predicted phases of these elements, in the same method. Most of those were relaxed by a learned potential and then loosely by DFT, which in a few left the potential's cell as it was.", "In our tests the cohesive energies of 22 transition metals missed by 0.4 eV per atom on average, and a compound carries its elements' errors in proportion.", "The states at the Fermi level are averaged over about 0.1 eV.", "The formation energy is relative to hcp Y (ferromagnetic in r²SCAN, unlike the real metal; the moments lower that metal by about 40 meV per Y atom), ω-Ti (lower in r²SCAN than its usual form) and ferromagnetic bcc Fe.", "Our list of phases has no other structure of this formula, so none was compared.", "r²SCAN puts the magnetic metals Cr, Fe and Co too low in energy beside many of their compounds, so one that has been made can seem unstable, most of all where that element is among its competing phases. In our tests, the formation energies of CoSb, Co₂P, Zr₂Co, HfCo₂, FeGe, FeSi and Cr₃Si lay about 0.1 to 0.2 eV per atom above measured ones, but those of Pt's alloys with Cr or Fe (CrPt₃, FePt, FePt₃ and Fe₃Pt) lay about as far below.", "r²SCAN can give a metal moments that are too large, or that the real one lacks, and can choose the wrong order."], "structure": {"cell": {"a": 7.125}, "sites": [["Y", "4a", 0, 0, 0], ["Ti", "4c", 0.25, 0.25, 0.25], ["Fe", "16e", 0.6248, 0.6248, 0.6248]], "relaxed_in": "r²SCAN", "before_relaxation": {"source": "a calculated one from the Alexandria database", "space_group": "F-43m", "cell": {"a": 7.055}, "sites": [["Y", "4a", 0, 0, 0], ["Ti", "4c", 0.25, 0.25, 0.25], ["Fe", "16e", 0.6244, 0.6244, 0.6244]]}}, "values": {"formation_energy_eV_per_atom": -0.079, "energy_above_hull_meV_per_atom": 37, "cohesive_energy_eV_per_atom": 4.66, "band_gap_eV": 0.0, "states_at_fermi_level_per_eV_per_atom": 0.36, "unenhanced_sommerfeld_coefficient_mJ_per_K2_per_mol_of_atoms": 0.86, "density_g_per_cm3": 6.61, "volume_Å3_per_atom": 15.07, "magnetic_order": "ferrimagnetic", "kind_of_order_is_decided_in_this_method": true, "net_moment_μB_per_formula_unit": 6.91, "dimensions_of_bonding": 3, "is_polar": false, "nearest_neighbours_Å": {"Fe–Fe": 2.52, "Ti–Fe": 2.95, "Y–Fe": 2.95}, "neighbours": {"Y": "12 Fe at 2.95 Å and 4 Ti at 3.09 Å", "Ti": "12 Fe at 2.95 Å and 4 Y at 3.09 Å", "Fe": "6 Fe at 2.52 Å, 3 Ti at 2.95 Å and 3 Y at 2.95 Å [icosahedron]"}, "lowest_mixture_of_other_formulas": [{"formula": "TiFe2", "space_group": "Fd-3m", "share_of_atoms": 0.5, "formation_energy_eV_per_atom": -0.218, "structure_is_by_analogy": true}, {"formula": "Y6Fe23", "space_group": "Fm-3m", "share_of_atoms": 0.42, "formation_energy_eV_per_atom": -0.017, "structure_is_from": "the Materials Project"}, {"formula": "Y", "share_of_atoms": 0.08}], "energy_above_that_mixture_meV_per_atom": 37}, "notes_on_the_results": {"notes": ["The TiFe₂ in the mixture lies 7 meV per atom below a measured form, which is in space group P6_3/mmc (COD 1539904)."]}, "run_times": {"relaxation_and_ground_state": ["The learned potential PET-OMat, first guess at the structure, which DFT may not use (6 atoms): 7 s on 4 vCPUs (AMD EPYC).", "r²SCAN single point (6 atoms, 5×5×5 k-mesh, spin-polarised): 10 s on 4 vCPUs (AMD EPYC).", "r²SCAN relaxation (6 atoms, 432 k-points, spin-polarised, 5 steps): 11 s on 4 vCPUs (AMD EPYC).", "r²SCAN relaxation (6 atoms, 432 k-points, spin-polarised, 6 steps): 18 s on 16 vCPUs (AMD EPYC).", "r²SCAN single point, 13 runs: from 4 s (6 atoms, 8×8×8 k-mesh, light settings) to 46 s (6 atoms, 8×8×8 k-mesh, spin-polarised, light settings) on 4 vCPUs (AMD EPYC), summing to 4.6 min.", "r²SCAN single point, 2 runs (12 atoms, 256 k-points, spin-polarised, light settings): 9 to 35 s each on 16 vCPUs (AMD EPYC).", "r²SCAN single point with band energies (6 atoms, 1,024 k-points, bands at 96 k-points, spin-polarised): 24 s on 4 vCPUs (AMD EPYC).", "Together these used 38 vCPU-minutes."]}}